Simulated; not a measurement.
{"formula": "Dy6SeO12", "space_group": "R-3", "property": "refractive index and optical absorption", "method": {"name": "r²SCAN by independent particles, moved to HSE06's gap, without excitons, local fields, phonons or spin–orbit coupling", "program": "our DFT code", "known_error": "We have no test with 4f electrons held in the core, and in our tests on 54 other crystals with direct gaps over 1.2 eV, it missed the refractive index measured below the gap by 3% on average."}, "notes": ["The 4f electrons of Dy are held in the core, so every transition from or to them is missing, and the real crystal can absorb light below these onsets.", "The onsets share the error of HSE06's gap. In our tests on six semiconductors with 4f electrons in the core, HSE06's gap was narrower than the measured one, mostly an edge of absorption, by 0.35 eV on average and by up to 0.6.", "The remaining notes are on the crystal's structure and ground state.", "Dy is calculated as trivalent, with its 4f electrons held in the core, so their moment and levels are left out. Its PAW file is pslibrary's, regenerated with an added f projector that was set by agreement with VASP.", "The gap in r²SCAN is usually too narrow, but the 4f levels that are left out, above all Pr's and Tb's, can really lie inside a wide gap, and make the real one narrower still."], "structure": {"cell": {"a": 9.656, "c": 9.272}, "sites": [["Dy", "18f", 0.0454, 0.256, 0.6448], ["Se", "3a", 0, 0, 0], ["O", "18f", 0.0348, 0.2264, 0.4034], ["O", "18f", 0.0434, 0.1775, 0.8923]], "relaxed_in": "r²SCAN", "starting_structure": "a guess, made by putting other elements into another crystal's structure, and relaxing or resizing it with learned potentials"}, "values": {"refractive_index_at_long_wavelengths": 1.95, "electronic_permittivity": 3.8, "refractive_index_at_589_nm": 1.98, "birefringence_at_long_wavelengths": 0.005, "birefringence_at_589_nm": 0.001, "abbe_number": 40, "onset_of_direct_absorption_at_1_per_μm_eV": 3.92, "onset_above_band_gap_eV": 0.16, "onset_of_direct_absorption_at_10_per_μm_eV": 5.52, "direct_absorption_at_589_nm_per_μm": 0, "efficiency_of_an_ideal_solar_cell_0.5_μm_thick_by_direct_absorption_percent": 0.1}, "ground_state": {"method": "r²SCAN", "program": "our DFT code", "energy_above_hull_meV_per_atom": 7, "magnetic_order_without_4f_moments": "none"}, "notes_on_the_results": {"notes": ["Every transition is moved up by 1.15 eV, which makes the least direct gap 3.91 eV, as in HSE06. The band gap in HSE06 is 3.75 eV, and without phonons nothing is absorbed between the two.", "The transition across r²SCAN's least direct gap, at Γ, is weak: its Kane energy 2|p|²/m is 0.21 eV, as a mean over polarisations (0.31 across c and 0.00 along c). That is summed over the 2 transitions within about 0.03 eV of the lowest. No transition at that point up to 3.0 eV higher has a mean Kane energy of 1 eV.", "Some polarisation reaches 1 per μm at 3.91 eV, and at 4.30 eV all of them do, a spread of 0.39 eV. By axis, it is first reached at 4.30 eV across c and 3.91 eV along c.", "Up to 11 eV, the mean ε₂, smoothed by 0.1 eV, has peaks of 0.77 at 6.0 eV and 7.2 at 10.2 eV."]}, "run_times": {"this_property": ["Our DFT code, HSE06 single point with band energies (19 atoms, 54 k-points, bands at 3 k-points): 2.6 min on 16 vCPUs (Intel Xeon).", "Our DFT code, r²SCAN single point with independent-particle optics (19 atoms, 81 k-points, 162 bands, k·p interpolation between the k-points): 79 s on 4 vCPUs (Intel Xeon).", "Our DFT code, r²SCAN single point with independent-particle optics (19 atoms, 81 k-points, 1 k-point for the optics, 60 empty bands): 24 s on 4 vCPUs (Intel Xeon).", "Together these used 49 vCPU-minutes."]}}